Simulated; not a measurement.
{"formula": "PdPtS2", "space_group": "Pmmm", "property": "band gap", "method": {"name": "HSE06, without phonons or spin–orbit coupling, but for the values that name the coupling", "program": "dft", "known_error": "In our tests on nine compounds of Pd, Pt or Ir without moments, none an oxide, fluoride or chloride, HSE06 missed the measured gap by 0.3 eV on average, either way."}, "notes": ["HSE06's band edges were sought on its k-mesh, at points where the ground state's bands lie at or near their edges, and where its own levels pointed to a narrower gap. So a place that symmetry doesn't fix is usually taken from those bands, and is only rough.", "The change that spin–orbit coupling makes to the gap is from HSE06 made self-consistent with it.", "Coordinates of k are in the reciprocal axes of the conventional cell.", "The remaining notes are on the crystal's structure and ground state.", "The ground state's two gaps alone don't show whether spin–orbit coupling has inverted the bands."], "structure": {"cell": {"a": 3.497, "b": 3.496, "c": 6.142}, "sites": [["Pd", "1a", 0, 0, 0], ["Pt", "1h", 0.5, 0.5, 0.5], ["S", "2s", 0.5, 0, 0.2523]], "relaxed_in": "r²SCAN", "starting_structure": "a calculated one from the Open Quantum Materials Database"}, "values": {"band_gap_eV": 0.99, "gap_type": "indirect", "valence_top_at": "zone-boundary point k = (0, 0.5, 0)", "conduction_bottom_at": "near k = (0.26, 0, 0.5)", "least_direct_gap_eV": 1.2, "least_direct_gap_at": "zone-boundary point k = (0.5, 0.5, 0)", "band_gap_with_spin_orbit_eV": 0.96, "least_direct_gap_with_spin_orbit_eV": 1.11}, "ground_state": {"method": "r²SCAN", "program": "dft", "energy_above_hull_meV_per_atom": 3, "band_gap_eV": 0.2, "band_gap_with_spin_orbit_eV": 0.16, "magnetic_order": "none"}, "run_times": {"this_property": ["HSE06 single point with band energies (4 atoms, 216 k-points, bands at 4 k-points): 14 s on 16 vCPUs (AMD EPYC).", "HSE06 single point (4 atoms, 216 k-points): 19 s on 16 vCPUs (AMD EPYC).", "HSE06+SOC single point with band energies (4 atoms, 216 k-points, bands at 1 k-point): 54 s on 16 vCPUs (AMD EPYC).", "Together these used 23 vCPU-minutes."]}}